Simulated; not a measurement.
{"material": "amorphous SiO₂/largely crystalline HfO₂ with an oxide layer of 75% Eu and 25% La", "family": "dipole layers between amorphous silica and largely crystalline hafnia", "design": {"dopant": "Eu", "codopant": "La", "share": 25}, "added_cations_1e14_per_cm2": {"Eu": 5.44, "La": 1.81}, "method": "Learned potentials made this structure. NEP89 quenched the two films, and PET-MAD relaxed them, and then, with every mass set to 25 u, melted the middle of the stack at 5000 K, held it at 3200 K for 4.5 ps, cooled it to 1400 K in 9 ps and then to 100 K, and relaxed it. r²SCAN in VASP at 420 eV (PAW, Γ point, dipole correction) then relaxed it for up to 12 steps, towards 0.12 eV/Å. Atoms tagged 0 stayed where the potentials put them, and those tagged 2 moved as one body. A threshold shift is the vacuum step of a blank, which is the same stack with a layer of HfO₂, less this stack's. The learned potential is poor for open 4f shells, so it melted Y in place of Eu, and only the DFT relaxation tells the two apart. There Eu is trivalent, with its 4f electrons held in the core, so their levels are left out of the gap. Our DFT code has no PAW file of Eu, Gd or Yb with 4f in the core, so VASP calculated these cells. The undoped ones are our DFT code's.", "check_against_measurements": "This method missed its check: for six elements, differences between mean shifts were 0.32 V off, where 0.25 was allowed and predicting no change gives 0.44. That supports a large change's direction, and not its size. The other quantities are unchecked. No measured shift was compared for Eu.", "limits": "There is no silicon channel, gate metal or fixed charge, and the layer was put at the interface by hand. The potentials have no explicit long-range electrostatics. PET-MAD's energies favour large dipoles more than r²SCAN's do, so it probably exaggerates differences between layers. The slab's free faces can set its gap. The melt's height is fixed by an assumed volume for each oxide, which the added thickness mostly repeats.", "note": "This is one small glass. Its step scatters from glass to glass by 0.6 to 1.2 V, depending on the layer, so only the mean of many is a prediction. A state's shares are of its weight inside VASP's PAW spheres, and another division would give other shares.", "zero_of_the_shifts": "The blank only adds HfO₂ to HfO₂, which should shift nothing, yet its vacuum step lies 0.26 ± 0.05 V from that of the stack with no layer, for an unknown cause. So the zero of these shifts is unsure by about that much, and those from the blank were mostly more negative than the measured ones.", "threshold_shift_of_all_cells_V": {"mean": -0.453, "standard_error": 0.068, "cells": 128, "mean_from_the_stack_with_no_layer": -0.188}, "r2SCAN": {"vacuum_step_hafnia_less_silica_eV": -2.317, "slab_gap_eV": 3.729, "highest_filled_state_shares": {"O": 0.92, "Si": 0.0, "Hf": 0.0, "La": 0.0, "Eu": 0.08}, "lowest_empty_state_shares": {"O": 0.14, "Si": 0.0, "Hf": 0.86, "La": 0.0, "Eu": 0.0}, "threshold_shift_V": 0.627, "largest_force_left_eV_per_angstrom": 0.195, "dopants": {"Eu": {"effective_coordination_number": 4.94, "oxygen_bond_angstrom": 2.287, "share_of_its_oxygens_on_Si": 0.4, "share_of_its_oxygens_on_Hf": 0.64}, "La": {"effective_coordination_number": 5.52, "oxygen_bond_angstrom": 2.469, "share_of_its_oxygens_on_Si": 0.67, "share_of_its_oxygens_on_Hf": 0.33}}, "Si_O_Si_bridges": 41, "oxygens_on_one_Si": 14, "O_O_bonds": 0}, "structure_from_the_learned_potentials": {"cell_angstrom": [10.5, 10.5, 29.0], "elements": "O O O O O O O O O Si O O Si Si O Si Si Si O O O O O O O Si O O O O O Si O O O O O O O O O O Si Si Si O Si O O O Si O O O Si Si O O Si Si Si O Si O Si Si O O Si O Si Si O Hf O O O O O O O Hf Hf O O O Hf Hf O Hf O O O Hf Hf O Hf O O O Hf O O O O O O Hf O O O O Hf O O Hf O Hf Hf O O O O Hf O Hf O O O O O Hf O Hf Hf O Hf Hf O Hf O Hf O O O La Eu O O Eu O O O O O Eu O Eu O O La Eu O Eu", "tags": "10010001001010111010110111011000110111100011001000000010111011111011000022212112122111212112221111111212121121222111112212211211122222122122212211111111111111111111", "positions_angstrom": [[0.5, 1.096, 10.059], [7.977, 2.748, 6.791], [0.426, 9.484, 7.374], [4.467, 8.94, 10.62], [2.584, 2.646, 5.664], [4.185, 0.449, 6.125], [9.515, 9.741, 5.187], [1.755, 5.645, 9.876], [2.039, 4.202, 7.69], [7.746, 1.691, 7.987], [0.037, 4.504, 11.314], [6.371, 1.012, 7.53], [1.981, 1.513, 9.452], [0.568, 9.525, 5.747], [8.021, 4.631, 15.329], [5.459, 5.656, 9.494], [1.636, 4.378, 10.896], [9.56, 9.828, 8.161], [6.88, 9.846, 9.981], [1.297, 8.131, 5.25], [8.536, 5.923, 10.178], [2.099, 3.044, 10.077], [8.597, 4.931, 5.55], [10.362, 7.245, 11.468], [7.418, 1.998, 9.536], [10.253, 0.907, 11.534], [0.085, 3.268, 6.162], [6.543, 6.022, 13.666], [6.004, 7.236, 9.436], [8.351, 9.051, 7.406], [9.152, 0.88, 7.991], [5.559, 10.349, 6.783], [6.022, 1.154, 11.703], [4.219, 7.293, 18.054], [2.138, 6.81, 7.425], [3.086, 0.603, 10.179], [9.814, 9.127, 9.624], [8.649, 0.871, 11.414], [0.091, 9.849, 12.044], [9.245, 4.48, 8.134], [2.243, 1.184, 7.816], [7.773, 6.522, 7.501], [9.57, 5.83, 11.406], [10.006, 7.75, 15.746], [9.147, 3.828, 6.625], [1.614, 5.299, 5.367], [7.671, 4.875, 13.706], [8.038, 7.598, 5.164], [1.598, 0.23, 5.414], [6.657, 4.666, 8.76], [1.607, 3.85, 6.172], [4.051, 5.562, 8.684], [10.165, 6.702, 6.53], [6.602, 9.758, 5.643], [7.184, 0.833, 10.675], [1.216, 6.734, 6.09], [0.375, 1.816, 12.721], [9.638, 8.367, 17.27], [5.659, 8.836, 9.506], [2.69, 1.112, 6.247], [7.568, 3.5, 16.452], [2.353, 4.665, 12.322], [0.289, 8.706, 10.871], [2.969, 10.092, 12.637], [3.119, 9.733, 11.075], [8.066, 5.465, 8.681], [5.201, 5.268, 11.016], [1.873, 8.757, 10.55], [8.619, 6.443, 6.128], [5.19, 9.317, 8.015], [2.451, 5.576, 8.438], [8.099, 9.102, 5.794], [5.587, 3.909, 22.019], [4.118, 7.41, 23.406], [2.822, 2.163, 23.781], [4.071, 9.03, 19.934], [5.264, 9.159, 23.832], [6.89, 5.629, 20.141], [2.564, 5.247, 15.546], [8.117, 3.911, 21.829], [7.322, 4.321, 17.889], [6.704, 5.659, 22.309], [1.453, 2.162, 22.306], [2.199, 2.163, 20.209], [9.621, 0.652, 18.489], [1.582, 7.571, 18.093], [1.454, 9.161, 22.304], [5.45, 9.015, 18.479], [0.015, 2.159, 23.833], [2.967, 0.344, 19.682], [7.376, 3.444, 13.116], [2.823, 9.164, 23.778], [2.821, 5.665, 23.78], [4.117, 0.409, 23.409], [8.307, 4.016, 19.668], [4.412, 3.85, 18.189], [2.902, 3.979, 19.592], [8.698, 2.333, 16.517], [1.782, 3.717, 17.924], [3.773, 1.719, 15.67], [5.284, 0.821, 16.532], [2.868, 7.411, 21.821], [1.598, 9.212, 20.148], [5.262, 5.659, 23.831], [4.577, 0.569, 18.5], [8.072, 5.662, 23.785], [7.37, 2.188, 20.085], [4.02, 3.883, 16.003], [0.337, 3.912, 22.019], [6.815, 9.163, 20.164], [0.338, 7.412, 22.018], [0.016, 9.161, 23.832], [9.368, 7.411, 23.411], [0.96, 2.736, 15.508], [9.358, 9.042, 19.82], [5.52, 5.598, 18.422], [0.956, 8.358, 15.207], [0.365, 9.411, 18.467], [4.116, 3.908, 23.409], [8.118, 0.411, 21.827], [9.871, 3.448, 18.635], [8.074, 2.163, 23.786], [8.119, 7.41, 21.827], [0.32, 2.074, 17.3], [1.632, 5.598, 20.05], [6.705, 2.161, 22.311], [7.017, 10.46, 17.884], [0.06, 0.351, 16.096], [6.81, 7.404, 18.116], [2.867, 0.411, 21.823], [5.589, 0.411, 22.019], [9.37, 0.41, 23.41], [0.339, 0.411, 22.015], [1.453, 5.662, 22.305], [2.907, 7.339, 19.678], [5.264, 2.16, 23.836], [6.705, 9.16, 22.309], [8.05, 0.316, 19.645], [5.591, 7.41, 22.018], [9.367, 3.91, 23.413], [8.073, 9.163, 23.784], [8.143, 7.428, 19.698], [2.865, 3.911, 21.825], [0.015, 5.661, 23.834], [6.1, 2.828, 16.174], [0.675, 4.404, 14.133], [0.421, 5.487, 18.023], [9.352, 5.904, 19.456], [6.618, 0.488, 15.047], [6.248, 7.346, 15.361], [4.534, 3.806, 14.086], [5.274, 5.558, 16.376], [4.315, 7.367, 14.393], [4.982, 9.258, 16.489], [9.001, 5.546, 12.947], [4.392, 5.636, 12.916], [10.304, 6.145, 15.945], [5.862, 2.064, 13.567], [4.145, 5.67, 19.944], [1.686, 0.481, 18.134], [1.538, 0.424, 14.242], [8.466, 10.432, 16.148], [8.58, 8.263, 15.078], [2.895, 7.383, 15.973]]}, "structure_after_r2SCAN": {"cell_angstrom": [10.5, 10.5, 29.0], "elements": "O O O O O O O O O Si O O Si Si O Si Si Si O O O O O O O Si O O O O O Si O O O O O O O O O O Si Si Si O Si O O O Si O O O Si Si O O Si Si Si O Si O Si Si O O Si O Si Si O Hf O O O O O O O Hf Hf O O O Hf Hf O Hf O O O Hf Hf O Hf O O O Hf O O O O O O Hf O O O O Hf O O Hf O Hf Hf O O O O Hf O Hf O O O O O Hf O Hf Hf O Hf Hf O Hf O Hf O O O La Eu O O Eu O O O O O Eu O Eu O O La Eu O Eu", "tags": "10010001001010111010110111011000110111100011001000000010111011111011000022212112122111212112221111111212121121222111112212211211122222122122212211111111111111111111", "positions_angstrom": [[0.468, 1.06, 10.034], [7.977, 2.748, 6.791], [0.426, 9.484, 7.374], [4.509, 8.93, 10.593], [2.584, 2.646, 5.664], [4.185, 0.449, 6.125], [9.515, 9.741, 5.187], [1.745, 5.636, 9.87], [2.039, 4.202, 7.69], [7.746, 1.691, 7.987], [-0.06, 4.455, 11.143], [6.371, 1.012, 7.53], [1.954, 1.468, 9.422], [0.568, 9.525, 5.747], [7.986, 4.411, 15.118], [5.463, 5.625, 9.465], [1.544, 4.317, 10.8], [9.56, 9.828, 8.161], [6.965, 9.763, 9.895], [1.297, 8.131, 5.25], [8.502, 6.001, 10.142], [2.06, 3.001, 10.02], [8.597, 4.931, 5.55], [10.358, 7.206, 11.479], [7.446, 1.993, 9.535], [10.211, 0.873, 11.493], [0.085, 3.268, 6.162], [6.473, 5.817, 13.499], [6.002, 7.199, 9.43], [8.351, 9.051, 7.406], [9.152, 0.88, 7.991], [5.559, 10.349, 6.783], [5.907, 1.004, 11.48], [4.242, 7.108, 17.836], [2.138, 6.81, 7.425], [3.052, 0.562, 10.157], [9.858, 9.104, 9.62], [8.608, 0.782, 11.402], [0.102, 9.836, 12.039], [9.245, 4.48, 8.134], [2.243, 1.184, 7.816], [7.773, 6.522, 7.501], [9.533, 5.811, 11.343], [9.988, 7.591, 15.429], [9.147, 3.828, 6.625], [1.614, 5.299, 5.367], [7.588, 4.666, 13.518], [8.038, 7.598, 5.164], [1.598, 0.23, 5.414], [6.657, 4.666, 8.76], [1.607, 3.85, 6.172], [4.051, 5.562, 8.684], [10.165, 6.702, 6.53], [6.602, 9.758, 5.643], [7.181, 0.758, 10.59], [1.216, 6.734, 6.09], [0.311, 1.819, 12.665], [9.631, 8.139, 16.982], [5.692, 8.798, 9.476], [2.69, 1.112, 6.247], [7.531, 3.264, 16.208], [2.208, 4.537, 12.256], [0.307, 8.67, 10.879], [3.091, 10.129, 12.614], [3.169, 9.71, 11.057], [8.066, 5.465, 8.681], [5.206, 5.144, 10.952], [1.909, 8.7, 10.634], [8.619, 6.443, 6.128], [5.19, 9.317, 8.015], [2.451, 5.576, 8.438], [8.099, 9.102, 5.794], [5.616, 3.709, 21.703], [4.146, 7.21, 23.09], [2.851, 1.963, 23.465], [4.064, 8.837, 19.675], [5.293, 8.959, 23.516], [6.908, 5.441, 19.849], [2.456, 5.118, 15.456], [8.146, 3.711, 21.513], [7.294, 4.098, 17.636], [6.733, 5.459, 21.994], [1.482, 1.963, 21.99], [2.178, 1.966, 19.928], [9.67, 0.518, 18.336], [1.581, 7.427, 17.834], [1.483, 8.961, 21.988], [5.445, 8.821, 18.241], [0.044, 1.959, 23.517], [2.975, 0.142, 19.417], [7.24, 3.244, 12.936], [2.852, 8.964, 23.463], [2.85, 5.466, 23.464], [4.146, 0.21, 23.093], [8.318, 3.838, 19.368], [4.446, 3.632, 17.98], [2.926, 3.784, 19.341], [8.674, 2.111, 16.264], [1.862, 3.475, 17.656], [3.699, 1.522, 15.492], [5.225, 0.652, 16.342], [2.896, 7.211, 21.506], [1.593, 9.042, 19.846], [5.291, 5.459, 23.516], [4.626, 0.391, 18.318], [8.101, 5.462, 23.47], [7.386, 1.994, 19.795], [3.875, 3.726, 15.864], [0.366, 3.712, 21.704], [6.827, 8.954, 19.877], [0.367, 7.212, 21.703], [0.045, 8.961, 23.516], [9.397, 7.211, 23.096], [0.924, 2.537, 15.361], [9.352, 8.843, 19.478], [5.516, 5.398, 18.156], [0.936, 8.226, 14.942], [0.354, 9.252, 18.13], [4.145, 3.709, 23.094], [8.146, 0.211, 21.511], [9.884, 3.271, 18.35], [8.103, 1.963, 23.471], [8.148, 7.21, 21.512], [0.361, 1.868, 17.153], [1.656, 5.402, 19.757], [6.734, 1.962, 21.996], [7.028, 10.24, 17.604], [0.108, 0.093, 16.025], [6.808, 7.213, 17.814], [2.896, 0.212, 21.507], [5.618, 0.212, 21.704], [9.399, 0.21, 23.094], [0.368, 0.211, 21.7], [1.482, 5.463, 21.99], [2.909, 7.153, 19.394], [5.293, 1.96, 23.52], [6.734, 8.961, 21.993], [8.053, 0.124, 19.353], [5.62, 7.21, 21.703], [9.396, 3.71, 23.097], [8.102, 8.964, 23.469], [8.165, 7.234, 19.37], [2.894, 3.712, 21.509], [0.044, 5.462, 23.518], [6.058, 2.601, 15.941], [0.53, 4.161, 13.918], [0.459, 5.298, 17.643], [9.346, 5.704, 19.125], [6.466, 0.24, 14.804], [6.276, 7.243, 15.138], [4.347, 3.647, 13.963], [5.176, 5.366, 16.146], [4.329, 7.328, 14.146], [4.859, 9.107, 16.31], [8.923, 5.395, 12.821], [4.26, 5.523, 12.797], [10.241, 5.982, 15.567], [5.612, 1.854, 13.375], [4.153, 5.482, 19.672], [1.74, 0.302, 17.872], [1.562, 0.354, 14.151], [8.425, 10.275, 15.798], [8.582, 8.12, 14.75], [2.904, 7.305, 15.759]]}, "run_times": ["melt and quench of 2 cells with the learned potential PET-MAD, 64 runs (164 atoms): 1,841 to 7,386 s each on 4 vCPUs (AMD EPYC, Intel Xeon).", "r²SCAN relaxation in VASP, 128 runs (164 atoms): 1,684 to 7,032 s each on 16 vCPUs (AMD EPYC, Intel Xeon).", "HSE06 single point in VASP, 4 runs (164 atoms): 1,469 to 5,395 s each on 16 vCPUs (AMD EPYC, Intel Xeon)."]}